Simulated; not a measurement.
{"formula": "BaCaCuF7", "space_group": "P2_1/c", "property": "electric field gradients and quadrupole couplings", "method": {"name": "r²SCAN", "program": "dft", "known_error": "In our tests on 74 crystals, none a known magnet or with a U, 83 quadrupole couplings lay typically 10% from the measured ones, but small ones can be far off, and in four salts with nearly degenerate d orbitals Fe's Mössbauer splittings were mostly 1.6 to 3 times too large."}, "notes": ["The gradients are for atoms at rest. Vzz is the tensor's principal value of largest size. A coupling is the size of eQVzz/h, for the isotope's tabulated quadrupole moment Q (Stone, IAEA, INDC(NDS)-0833, 2021). A site's number counts its element's sites in the structure's order.", "The gradients are those of the magnetic state, whose order, uneven filling of the orbitals or slight distortion can give a site a gradient or an asymmetry that the structure's symmetry forbids. Where it makes a site's atoms differ, the largest is given. An NQR line leaves out the hyperfine field of that order, which would split it.", "The remaining notes are on the crystal's structure and ground state.", "r²SCAN can choose the wrong magnetic order, or give one to a crystal that really has none."], "caution": "The crystal's structure or ground state is in some doubt; see the notes after the results.", "values": {"sites": {"Ba": {"Vzz_1e21_V_per_m2": 7.58, "asymmetry": 0.29, "isotope": "137Ba", "quadrupole_coupling_size_MHz": 43.3, "highest_NQR_line_MHz": 21.9}, "Ca": {"Vzz_1e21_V_per_m2": 3.24, "asymmetry": 0.22, "isotope": "43Ca", "quadrupole_coupling_size_MHz": 3.19, "highest_NQR_line_MHz": 0.681}, "Cu": {"Vzz_1e21_V_per_m2": -2.9, "asymmetry": 0.05, "Vzz_axis": "towards a neighbouring F", "isotope": "63Cu", "quadrupole_coupling_size_MHz": 15.4, "highest_NQR_line_MHz": 7.71}, "F1": {"Vzz_1e21_V_per_m2": 12.7, "asymmetry": 0.11}, "F2": {"Vzz_1e21_V_per_m2": -2.17, "asymmetry": 0.55}, "F3": {"Vzz_1e21_V_per_m2": 11.9, "asymmetry": 0.14}, "F4": {"Vzz_1e21_V_per_m2": 11.2, "asymmetry": 0.06}, "F5": {"Vzz_1e21_V_per_m2": 13.5, "asymmetry": 0.12}, "F6": {"Vzz_1e21_V_per_m2": 10.7, "asymmetry": 0.16}, "F7": {"Vzz_1e21_V_per_m2": 11.2, "asymmetry": 0.05}}}, "structure": {"cell": {"a": 5.482, "b": 10.864, "c": 9.375, "beta": 92.11}, "sites": [["Ba", "4e", 0.2319, 0.1527, 0.4809], ["Ca", "4e", 0.225, 0.5769, 0.3621], ["Cu", "4e", 0.3085, 0.655, 0.6974], ["F", "4e", 0.0305, 0.7321, 0.7739], ["F", "4e", 0.1124, 0.5268, 0.1438], ["F", "4e", 0.1424, 0.5214, 0.6087], ["F", "4e", 0.2294, 0.7406, 0.5275], ["F", "4e", 0.3995, 0.5562, 0.8534], ["F", "4e", 0.4134, 0.1048, 0.9055], ["F", "4e", 0.5036, 0.7126, 0.2718]], "relaxed_in": "r²SCAN", "starting_structure": "a calculated one from the Alexandria database"}, "ground_state": {"method": "r²SCAN", "program": "dft", "energy_above_hull_meV_per_atom": 16, "magnetic_order": "antiferromagnetic"}, "notes_on_the_results": {"notes": ["Among the atoms of Cu, Vzz lies along 2 different directions.", "By Löwdin's projections, Cu's d orbitals hold 8.79 electrons, and dxy + dx²−y² − (dxz + dyz)/2 − dz² is −0.02, with z along the axis of Vzz. These counts move charge from anions to cations, so they compare only between sites with like neighbours, and to about 0.03 electron. A positive imbalance makes Vzz more positive, but uneven p orbitals, which aren't counted, often outweigh it.", "The remaining notes are on the crystal's structure and ground state.", "Without a U, the gap in r²SCAN of a compound with moments on an open d shell can be several times too narrow."]}, "run_times": {"this_property": ["r²SCAN single point with electric field gradients (40 atoms, 72 k-points, spin-polarised): 1.9 min on 16 vCPUs (AMD EPYC).", "r²SCAN single point (40 atoms, 72 k-points, spin-polarised): 2.4 min on 16 vCPUs (AMD EPYC).", "Together these used 68 vCPU-minutes."]}}